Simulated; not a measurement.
{"formula": "Pb9TiO11", "space_group": "P4", "property": "Seebeck coefficient against doping and temperature", "of": {"carriers": "holes"}, "method": {"name": "Boltzmann equation at a constant relaxation time, on r²SCAN's bands with spin–orbit coupling and without rVV10", "program": "The DFT code and BoltzTraP2 26.3.1", "known_error": "In our only tests with gaps over 1 eV in r²SCAN, on three oxides and TiCoSb, whose gaps reach 2.2 eV, it fell short of all 14 measured coefficients, typically by a third. Our checks add no k-points between the lines that a note describes, so a value can occasionally be off by several times what they show, above all where many bands cross near an edge, as in a supercell."}, "notes": ["Each mass is that of one parabolic band with as many holes and the same conductivity or Seebeck coefficient.", "The values without an axis are for grains of all orientations side by side.", "While one sign of carrier conducts, the coefficient depends on how the relaxation time changes with energy, and not on its length. The second set of values has scattering in proportion to the density of states, which in doped crystals missed measurements by more, nearly always falling short, and sometimes had the wrong sign.", "The highest power factor is sought among the dopings of 10¹⁷ to 10²¹ per cm³ that give the coefficient the carriers' own sign, and leave the Fermi level within 0.5 eV of the gap.", "Doping only moves the Fermi level in the static crystal's bands, which is crude at 10²¹ per cm³. Phonon drag and polarons are left out, and whether the crystal can be so doped or so heated isn't calculated.", "The remaining notes are on the crystal's structure and ground state.", "The gap in r²SCAN+rVV10 is typically 20 to 30% too narrow, by our tests.", "With spin–orbit coupling a gap in r²SCAN+rVV10 is usually too narrow, so it needn't be nearer the real one than the gap without."], "values": {"net_doping_per_cm3": [1e+18, 1e+19, 1e+20, 1e+21], "seebeck_coefficient_microvolt_per_K": {"300 K": [623, 425, 232, 63], "600 K": [693, 495, 298, 107], "900 K": [731, 533, 335, 142]}, "seebeck_coefficient_with_scattering_by_density_of_states_microvolt_per_K": {"300 K": [576, 378, 190, 81], "600 K": [684, 487, 293, 126], "900 K": [732, 533, 336, 146]}, "seebeck_coefficient_by_axis_microvolt_per_K": {"a": {"300 K": [608, 410, 216, 38], "600 K": [668, 470, 272, 76], "900 K": [705, 506, 308, 118]}, "c": {"300 K": [650, 453, 260, 89], "600 K": [724, 526, 328, 132], "900 K": [756, 557, 359, 158]}}, "conductivity_over_relaxation_time_1e18_per_ohm_m_s": {"300 K": [0.012, 0.12, 1.2, 8.3], "600 K": [0.0094, 0.094, 0.92, 7.6], "900 K": [0.0082, 0.082, 0.81, 7.3]}, "conductivity_over_relaxation_time_by_axis_1e18_per_ohm_m_s": {"a": {"300 K": [0.012, 0.12, 1.1, 6.3], "600 K": [0.0078, 0.078, 0.75, 5.1], "900 K": [0.006, 0.06, 0.59, 4.5]}, "c": {"300 K": [0.013, 0.13, 1.3, 12], "600 K": [0.013, 0.13, 1.3, 13], "900 K": [0.013, 0.13, 1.3, 13]}}, "undoped_seebeck_coefficient_microvolt_per_K": {"900 K": -829}, "undoped_seebeck_coefficient_with_scattering_by_density_of_states_microvolt_per_K": {"900 K": -1050}, "undoped_seebeck_coefficient_by_axis_microvolt_per_K": {"a": {"900 K": -928}, "c": {"900 K": -629}}, "undoped_conductivity_over_relaxation_time_1e18_per_ohm_m_s": {"900 K": 5.9e-05}, "undoped_conductivity_over_relaxation_time_by_axis_1e18_per_ohm_m_s": {"a": {"900 K": 5.9e-05}, "c": {"900 K": 5.9e-05}}, "undoped_carriers_of_each_sign_per_cm3": {"900 K": 1000000000000000.0}, "fermi_level_below_the_valence_band_top_eV": {"300 K": [-0.13, -0.07, 0.0, 0.1], "600 K": [-0.31, -0.19, -0.07, 0.09], "900 K": [-0.51, -0.33, -0.15, 0.08]}, "conductivity_mass_in_electron_masses": {"300 K": [2.3, 2.3, 2.4, 3.4], "600 K": [3.0, 3.0, 3.1, 3.7], "900 K": [3.4, 3.4, 3.5, 3.9]}, "seebeck_mass_in_electron_masses": {"300 K": [2.7, 2.7, 2.7, 2.2], "600 K": [2.4, 2.4, 2.3, 2.0], "900 K": [2.1, 2.1, 2.1, 1.9]}, "highest_power_factor_over_relaxation_time_1e10_W_per_m_K2_s": {"300 K": 7.0, "600 K": 11, "900 K": 15}, "doping_at_that_power_factor_per_cm3": {"300 K": 2e+20, "600 K": 4e+20, "900 K": 6e+20}, "seebeck_coefficient_at_that_power_factor_microvolt_per_K": {"300 K": 168, "600 K": 182, "900 K": 179}, "gap_of_these_bands_eV": 1.9}, "structure": {"cell": {"a": 8.959, "c": 4.741}, "sites": [["Pb", "1a", 0, 0, 0], ["Pb", "4d", 0.1017, 0.3027, 0.5137], ["Pb", "4d", 0.1969, 0.6032, 0.0178], ["Ti", "1b", 0.5, 0.5, 0.7783], ["O", "1b", 0.5, 0.5, 0.1445], ["O", "2c", 0, 0.5, 0.7655], ["O", "4d", 0.1035, 0.8015, 0.756], ["O", "4d", 0.3024, 0.4041, 0.7497]], "relaxed_in": "r²SCAN+rVV10", "starting_structure": "a calculated one from the Alexandria database"}, "ground_state": {"method": "r²SCAN+rVV10", "program": "dft", "energy_above_hull_meV_per_atom": 64, "magnetic_order": "none"}, "notes_on_the_results": {"notes": ["The bands have a gap of 1.90 eV, against a gap of 2.02 eV without spin–orbit coupling.", "Within 0.3 eV of their top, the valence bands have maxima at X (2 valleys). Valleys with a barrier of under 15 meV between them count as one. Where two bands cross, the interpolation can make the crossing look like a valley.", "The sums count the calculated bands' states within 1.2 eV of the band edges, with BoltzTraP2's limit on the Fermi function's argument (fd._FD_XMAX) set to 60. For the second set, our script finds the mean squared velocity at each energy in bins of 0.005 meV, on up to eight randomly shifted k-meshes.", "BoltzTraP2 interpolated the bands from 317 k-points that symmetry leaves distinct, and misses further points near the edges by about 1 meV. The crystal's lattice planes lie up to 9.0 Å apart, so each k-point near a band edge was put on a line of 12 across the zone, at right angles to those planes. As a check, the sums were repeated with lines of half as many, with other random shifts. That changes the given tables of Seebeck coefficients and conductivities by 1% or less, with a coefficient's size taken as at least 86 μV/K and at most 500.", "The undoped values hang on the gap, and the coefficient above all on the assumption that electrons and holes have the same relaxation time. At 900 K they hold only for a perfect crystal, since a real one's defects can outnumber so few carriers. At 300 and 600 K so few carriers cross the gap that they aren't given."]}, "run_times": {"this_property": ["r²SCAN single point, 2 runs (21 atoms): 12 s (24 k-points) and 40 s (108 k-points) on 4 vCPUs.", "r²SCAN single point with band energies (21 atoms, 24 k-points, bands at 42 k-points): 14 s on 16 vCPUs (Intel Xeon).", "r²SCAN single point with band energies, 3 runs (21 atoms, 24 k-points): from 18 s (bands at 22 k-points) to 27 s (bands at 13 k-points) on 4 vCPUs (Intel Xeon), summing to 70 s.", "r²SCAN+SOC single point with band energies, 3 runs (21 atoms, 24 k-points): from 28 s (bands at 21 k-points) to 1.7 min (bands at 86 k-points) on 16 vCPUs (AMD EPYC), summing to 2.8 min.", "r²SCAN+SOC single point with band energies, 2 runs (21 atoms, 24 k-points, bands at 112 k-points): 3.5 to 4.8 min each on 16 vCPUs (Intel Xeon).", "BoltzTraP2, band interpolation and Boltzmann transport, 2 runs (21 atoms, 24 bands): 23 s (317 irreducible k-points) and 23 s (170 irreducible k-points) on 4 vCPUs (AMD EPYC).", "BoltzTraP2, band interpolation and search for valleys (21 atoms, 24 bands, 99 irreducible k-points): 3 s on 4 vCPUs (AMD EPYC).", "Together these used 3.2 vCPU-hours."]}}